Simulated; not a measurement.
{"material": "amorphous Ge₃₅Te₅₂S₁₃", "family": "selector and phase-change alloys", "design": {"base": "Te", "second": "Ge", "second_percent": 35, "third": "S", "third_percent": 13, "fourth": null, "fourth_percent": 0}, "nominal_atomic_percent": {"Ge": 35.0, "S": 13.0, "Te": 52.0}, "method": "One cell of this glass, which learned potentials quenched from the melt and DFT then relaxed. One cell's values scatter about the glass's. The melts were cooled under a load, which was chosen to bring six trial glasses near their measured densities. So fast a quench leaves more disorder than a real glass has, and the composition may really crystallise or unmix. VASP then calculated the cells in r²SCAN+rVV10 at one k-point, without spin. A cell counts as relaxed if no force is over 0.15 eV/Å. A learned potential proposes how the ions follow a strain or a field, and directions in which it slides are pinned. That can leave one cell's modulus a fifth too high. The moduli are Voigt's averages, an upper bound. Neighbours are counted within 0.4 Å of the sum of their covalent radii but not across four-membered rings, and their means are over the atoms. The mean bond length averages each kind of bond's median. The formation energy is from the elements' crystals and molecules, whose runs had their own cutoff and k-meshes, with no correction. The electrons' responses are plain r²SCAN's. The spectrum is of independent electrons on a finer mesh, with the empty bands raised by HSE06's shift. Tauc's line is fitted where α is 100,000 to 400,000 per cm. The index is at 1550 nm, from that spectrum alone. The index leaves out the defects' absorption, below the Tauc gap or under 0.25 eV in r²SCAN. A nearly gapless cell's index can be a fifth from the others'.", "check_against_measurements": {"summary": "Against measurements on chalcogenide films and glasses, this method's mean error, and its root-mean-square error in a change, were: density 3% low and 4% (32 cases, and 1 with no value); Young's modulus 14% low and 20% (32 cases); index 7% high and 11% (18 cases); dielectric constant κ 4% high and 24% (8 cases, and 2 with no value); Tauc gap 22% low and 29% (27 cases). Over amorphous materials of all sorts, they were 1% high and 2% for 50 bond lengths, and 1% high and 13% for 53 coordination numbers. Between like materials the Tauc gap did no better than predicting no change. There were too few cases to judge dielectric constant κ. No formation energy or thermal conductivity was compared.", "properties": {"density": {"bar": "met", "least_change_taken_as_resolved": "10%"}, "Young's modulus": {"bar": "missed, with an error in a change of 20%, against a bar of 13% and 44% for predicting no change", "least_change_taken_as_resolved": "22%"}, "refractive index": {"bar": "missed, with an error in a change of 11%, against a bar of 3.5% and 22% for predicting no change", "least_change_taken_as_resolved": "13%"}, "mean bond length": {"bar": "missed, with an error in a change of 2.7% among films, against a bar of 2% and 22% for predicting no change", "least_change_taken_as_resolved": "4%"}, "mean coordination number": {"bar": "missed, with an error in a change of 13% (15% among films), against a bar of 10% and 69% for predicting no change", "least_change_taken_as_resolved": "17%"}}, "failed": {"Tauc gap, between like materials": "an error in a change of 29%, against a bar of 9% and 24% for predicting no change"}}, "atoms_in_the_cell": {"Ge": 35, "S": 13, "Te": 52}, "density_g_per_cm3": 5.02, "youngs_modulus_gpa": 21.131, "mean_coordination": 2.66, "mean_bond_length_angstrom": 2.571, "formation_energy_ev_per_atom": -0.006, "static_dielectric_constant": 20.884, "refractive_index": 3.862, "tauc_gap_ev": 0.701, "bulk_modulus_gpa": 14.865, "shear_modulus_gpa": 8.365, "electronic_dielectric_constant": 12.309, "hse06_gap_between_levels_at_gamma_ev": 0.879, "failures": [], "structure_from_the_learned_potential": {"cubic_cell_side_angstrom": 14.623, "positions_angstrom": {"Ge": [[14.395, 6.657, 4.807], [5.282, 9.927, 4.116], [9.941, 7.292, 14.269], [12.612, 1.598, 7.114], [7.759, 13.09, 0.079], [13.799, 9.536, 1.074], [6.503, 3.365, 6.528], [9.942, 1.247, 12.96], [6.356, 0.593, 0.138], [12.628, 3.193, 4.902], [8.442, 2.267, 11.247], [2.375, 11.369, 13.216], [11.131, 11.299, 13.288], [5.307, 1.826, 11.57], [11.725, 3.312, 10.517], [7.48, 9.633, 13.968], [11.902, 5.584, 11.457], [14.232, 4.99, 8.664], [2.124, 0.737, 14.369], [0.603, 3.471, 4.769], [6.642, 11.886, 6.63], [6.641, 6.91, 1.876], [8.777, 6.095, 10.194], [12.51, 9.565, 6.031], [0.122, 9.283, 7.214], [7.409, 2.847, 0.089], [2.649, 7.324, 9.063], [13.627, 6.083, 14.389], [8.448, 10.005, 1.608], [4.033, 2.529, 2.822], [3.572, 6.055, 7.054], [8.852, 0.553, 6.297], [10.057, 11.69, 7.554], [14.065, 12.723, 7.576], [1.744, 8.064, 12.564]], "S": [[9.6, 2.344, 0.236], [4.552, 0.687, 13.375], [10.371, 5.361, 13.07], [13.984, 5.597, 12.221], [13.371, 2.739, 9.066], [3.457, 9.43, 12.997], [12.296, 7.903, 14.526], [6.99, 0.682, 10.628], [6.778, 1.185, 6.985], [6.433, 9.721, 6.019], [0.947, 5.306, 3.474], [0.331, 7.753, 8.879], [1.085, 11.19, 7.829]], "Te": [[11.75, 10.736, 9.634], [1.728, 4.029, 7.232], [6.078, 8.354, 10.185], [12.648, 12.091, 5.494], [8.573, 12.86, 5.104], [1.374, 0.324, 11.785], [1.643, 3.41, 14.051], [6.014, 11.648, 13.23], [0.401, 0.382, 6.918], [1.781, 8.168, 5.535], [6.579, 11.538, 2.551], [0.91, 12.409, 2.178], [2.836, 12.729, 11.049], [12.643, 5.474, 6.473], [5.382, 4.381, 8.772], [5.612, 0.477, 2.628], [4.45, 13.259, 6.173], [10.802, 11.115, 1.386], [7.676, 11.921, 8.948], [14.358, 11.174, 13.365], [8.631, 4.703, 5.994], [11.395, 4.774, 2.845], [12.71, 8.321, 3.715], [3.519, 2.36, 9.808], [3.341, 12.304, 0.805], [14.006, 14.184, 0.576], [12.381, 1.493, 12.267], [7.051, 4.321, 2.231], [10.523, 14.464, 2.91], [2.747, 6.031, 11.343], [6.733, 3.998, 12.381], [9.403, 3.54, 9.132], [8.708, 7.907, 3.08], [4.619, 4.079, 4.843], [1.163, 7.432, 0.469], [13.036, 13.109, 9.935], [7.322, 6.94, 8.041], [9.56, 2.097, 4.308], [9.349, 13.344, 12.535], [3.986, 4.133, 0.74], [13.132, 0.836, 2.949], [3.92, 9.63, 9.113], [14.472, 9.331, 11.268], [11.18, 7.171, 9.56], [10.087, 9.001, 6.738], [9.455, 9.334, 12.306], [6.353, 7.295, 13.933], [13.156, 3.831, 1.011], [10.623, 0.091, 8.246], [1.797, 1.462, 3.582], [3.123, 11.224, 4.873], [4.445, 7.682, 3.117]]}}, "structure_relaxed_by_dft": {"cubic_cell_side_angstrom": 14.695, "positions_angstrom": {"Ge": [[14.554, 6.645, 4.837], [5.321, 10.019, 4.154], [10.089, 7.088, 0.043], [12.919, 1.71, 7.224], [7.825, 13.234, 0.108], [13.679, 9.487, 1.083], [6.616, 3.336, 6.534], [10.005, 1.304, 13.082], [6.36, 0.65, 0.119], [12.733, 3.271, 5.185], [8.491, 2.286, 11.366], [2.388, 11.338, 13.228], [11.154, 11.345, 13.282], [5.335, 1.875, 11.588], [11.884, 3.451, 10.615], [7.526, 9.702, 14.076], [11.942, 5.726, 11.586], [14.513, 5.055, 8.857], [2.098, 0.74, 14.517], [0.584, 3.412, 4.934], [6.786, 11.987, 6.675], [6.593, 6.934, 1.954], [8.837, 6.162, 10.265], [12.615, 9.58, 5.97], [0.139, 9.316, 7.241], [7.42, 2.897, 0.135], [2.713, 7.343, 9.138], [13.72, 6.185, 14.466], [8.488, 10.021, 1.66], [3.903, 2.459, 2.824], [3.657, 6.102, 7.111], [9.023, 0.65, 6.092], [10.143, 11.658, 7.72], [14.179, 12.732, 7.664], [1.732, 8.071, 12.609]], "S": [[9.632, 2.467, 0.249], [4.574, 0.744, 13.379], [10.331, 5.374, 13.069], [14.048, 5.623, 12.305], [13.578, 2.788, 9.214], [3.495, 9.408, 12.991], [12.332, 7.974, 14.357], [7.056, 0.71, 10.704], [6.985, 1.168, 6.981], [6.51, 9.831, 6.042], [0.962, 5.178, 3.564], [0.398, 7.774, 8.909], [1.111, 11.203, 7.959]], "Te": [[11.807, 10.821, 9.917], [1.845, 4.037, 7.328], [6.122, 8.104, 10.186], [12.841, 12.138, 5.515], [8.756, 12.9, 5.148], [1.316, 0.242, 11.938], [1.387, 3.355, 14.257], [6.022, 11.756, 13.4], [0.51, 0.337, 7.111], [1.829, 8.209, 5.552], [6.628, 11.629, 2.581], [0.911, 12.385, 2.12], [2.816, 12.771, 11.104], [12.907, 5.545, 6.661], [5.575, 4.498, 8.773], [5.452, 0.387, 2.557], [4.583, 13.35, 6.124], [10.876, 11.065, 1.354], [7.729, 11.775, 9.047], [14.45, 11.135, 13.472], [8.697, 4.657, 5.834], [10.785, 5.433, 2.146], [12.66, 8.101, 3.745], [3.629, 2.451, 9.754], [3.366, 12.315, 0.735], [14.111, 14.269, 0.584], [12.432, 1.568, 12.333], [6.742, 4.31, 2.289], [10.447, 14.416, 2.675], [2.708, 5.985, 11.395], [6.786, 4.01, 12.462], [9.535, 3.56, 9.304], [8.586, 7.987, 3.273], [4.626, 3.981, 4.892], [1.184, 7.52, 0.488], [13.126, 13.252, 9.96], [7.477, 6.843, 7.936], [9.504, 2.076, 3.967], [9.402, 13.48, 12.601], [3.831, 4.075, 0.743], [12.983, 0.93, 2.727], [4.077, 9.597, 9.165], [14.494, 9.368, 11.335], [11.251, 7.249, 9.618], [10.216, 9.047, 6.751], [9.322, 9.696, 12.224], [6.422, 7.337, 14.076], [12.971, 4.095, 1.104], [10.856, 0.251, 7.981], [1.668, 1.403, 3.621], [3.17, 11.279, 4.972], [4.422, 7.756, 3.184]]}}, "run_times": ["melt and quench on a learned NEP in LAMMPS, and an anneal on PET-MAD-S 1.6, 6 runs (100 atoms): 744 to 1,467 s each on 4 vCPUs (AMD EPYC, Intel Xeon).", "r²SCAN+rVV10 relaxation in VASP, 6 runs (100 atoms): 514 to 2,162 s each on 16 vCPUs (AMD EPYC, Intel Xeon).", "r²SCAN response to a field in VASP, 3 runs (100 atoms): 1,830 to 5,834 s each on 16 vCPUs (AMD EPYC, Intel Xeon).", "r²SCAN+rVV10 force constants in VASP, 2 runs (100 atoms): 549 to 939 s each on 16 vCPUs (AMD EPYC, Intel Xeon).", "r²SCAN+rVV10 elastic constants in VASP, 6 runs (100 atoms): 1,217 to 2,136 s each on 16 vCPUs (AMD EPYC, Intel Xeon).", "HSE06 levels in VASP, 4 runs (100 atoms): 213 to 440 s each on 16 vCPUs (AMD EPYC, Intel Xeon).", "r²SCAN optical spectrum in VASP, 4 runs (100 atoms): 920 to 1,282 s each on 16 vCPUs (AMD EPYC).", "r²SCAN response to a field in VASP, with no result: 215 s on 16 vCPUs (AMD EPYC)."]}